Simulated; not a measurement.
{"formula": "BaCaSi", "space_group": "Pnma", "property": "Raman spectrum", "method": {"name": "harmonic modes at Γ, from force constants, Born charges and Raman tensors by perturbation theory in r²SCAN, with Placzek's formula for a powder's areas at 532 nm and 300 K, off resonance", "program": "The DFT code, with our own scripts for the modes, their symmetries and their areas", "known_error": "In our tests on 40 insulators, half of 110 measured Raman lines were met within 1.4%, and nine in ten within 7%."}, "notes": ["Strongest means of largest area. Widths aren't calculated, and a narrow line may stand taller.", "Only a few kinds of bond are examined in naming a mode's motion, so it may also stretch others."], "caution": "Some of these results are doubtful; see the notes after them.", "values": {"lines_allowed_by_symmetry": 18, "strongest_line_cm-1": null, "strongest_line_percent_of_area": null, "strongest_line_efficiency_1e-9_per_cm_per_sr": null, "total_efficiency_1e-9_per_cm_per_sr": null, "lines": [{"frequency_cm-1": 56, "symmetry": "Ag", "area_percent_of_strongest": null, "kinetic_energy_and_motion": "Ba 97%"}, {"frequency_cm-1": 64, "symmetry": "B1g", "area_percent_of_strongest": null, "kinetic_energy_and_motion": "Ba 95%"}, {"frequency_cm-1": 66, "symmetry": "B2g", "area_percent_of_strongest": null, "kinetic_energy_and_motion": "Ba 91%"}, {"frequency_cm-1": 68, "symmetry": "B3g", "area_percent_of_strongest": null, "kinetic_energy_and_motion": "Ba 100%"}, {"frequency_cm-1": 70, "symmetry": "Ag", "area_percent_of_strongest": null, "kinetic_energy_and_motion": "Ba 91%"}, {"frequency_cm-1": 85, "symmetry": "B2g", "area_percent_of_strongest": null, "kinetic_energy_and_motion": "Ba 98%"}, {"frequency_cm-1": 122, "symmetry": "Ag", "area_percent_of_strongest": null, "kinetic_energy_and_motion": "Ca 62%, Si 35%"}, {"frequency_cm-1": 137, "symmetry": "B3g", "area_percent_of_strongest": null, "kinetic_energy_and_motion": "Ca 52%, Si 48%"}, {"frequency_cm-1": 149, "symmetry": "B1g", "area_percent_of_strongest": null, "kinetic_energy_and_motion": "Si 60%, Ca 37%"}, {"frequency_cm-1": 157, "symmetry": "B2g", "area_percent_of_strongest": null, "kinetic_energy_and_motion": "Ca 97%"}, {"frequency_cm-1": 162, "symmetry": "Ag", "area_percent_of_strongest": null, "kinetic_energy_and_motion": "Ca 67%, Si 29%"}, {"frequency_cm-1": 176, "symmetry": "B2g", "area_percent_of_strongest": null, "kinetic_energy_and_motion": "Ca 85%"}, {"frequency_cm-1": 184, "symmetry": "Ag", "area_percent_of_strongest": null, "kinetic_energy_and_motion": "Si 61%, Ca 35%; stretches Ca–Si"}, {"frequency_cm-1": 196, "symmetry": "B1g", "area_percent_of_strongest": null, "kinetic_energy_and_motion": "Ca 58%, Si 39%; stretches Ca–Si"}, {"frequency_cm-1": 200, "symmetry": "B3g", "area_percent_of_strongest": null, "kinetic_energy_and_motion": "Si 52%, Ca 48%; stretches Ca–Si"}, {"frequency_cm-1": 209, "symmetry": "B2g", "area_percent_of_strongest": null, "kinetic_energy_and_motion": "Si 92%; stretches Ca–Si"}, {"frequency_cm-1": 210, "symmetry": "Ag", "area_percent_of_strongest": null, "kinetic_energy_and_motion": "Si 70%, Ca 30%; stretches Ca–Si"}, {"frequency_cm-1": 229, "symmetry": "B2g", "area_percent_of_strongest": null, "kinetic_energy_and_motion": "Si 96%; stretches Ca–Si"}], "optical_modes_by_where_symmetry_allows_them": {"Raman": "6Ag + 3B1g + 6B2g + 3B3g", "infrared": "5B1u + 2B2u + 5B3u", "neither Raman nor infrared": "3Au"}, "mean_electronic_permittivity": 14.07}, "structure": {"cell": {"a": 8.571, "b": 5.077, "c": 9.121}, "sites": [["Ba", "4c", 0.0272, 0.25, 0.1768], ["Ca", "4c", 0.1418, 0.25, 0.5755], ["Si", "4c", 0.2825, 0.25, 0.893]], "relaxed_in": "r²SCAN", "starting_structure": "a calculated one from the Materials Project"}, "ground_state": {"method": "r²SCAN", "program": "dft", "energy_above_hull_meV_per_atom": 0, "magnetic_order": "none"}, "notes_on_the_results": {"notes": ["In r²SCAN the least direct gap is only 0.44 eV, under our limit of 0.7 eV, below which a response of third order depends strongly on the gap, and may not be converged. So the lines' areas are unsettled, and nothing that rests on them counts as a value.", "By the unsettled areas, the line of largest area, at 70 cm⁻¹ and of symmetry Ag, has an efficiency of 18322 × 10⁻⁹ per cm and steradian, and 22% of the area of all the lines. Together, they have 81708 × 10⁻⁹ per cm and steradian.", "The line at 56 cm⁻¹ is 98% as strong as the strongest, so a small error could make them change places.", "A spectrum might not resolve the strongest and the line at 67.9 cm⁻¹. As one line, they would have an efficiency of 25962 × 10⁻⁹ per cm and steradian, but only vibrations that symmetry makes equal count as one line here.", "In the vibration at 70 cm⁻¹, with the largest move of an atom taken as 0.1 Å, the first-order changes of length include −0.02 to +0.04 Å for Ca–Si (3.09 to 3.14 Å long, and changing most at 3.09) and −0.04 to +0.04 Å for Ba–Si (3.39 to 3.73 Å long, and changing most at 3.73).", "With a least direct gap of only 0.44 eV in r²SCAN, the Raman strengths are rough, and in our test a gap of 1.2 eV gave ZnO the wrong strongest line. They grow fast as a gap narrows, so any error in the gap shows in them, and a laser of 2.33 eV that is near the real gap, or above it, gives other strengths, by resonance.", "A separate calculation of its harmonic spectrum, by frozen waves, found no imaginary mode at its own wavevectors.", "The remaining notes are on the crystal's structure and ground state.", "In r²SCAN, a gap as narrow as this crystal's is often half the real one, or less."]}, "run_times": {"this_property": ["r²SCAN DFPT Γ-point phonons, permittivity and Born charges with their ground state (12 atoms, 90 k-points, further k-points of its own for the field's response): 98 s on 16 vCPUs (AMD EPYC).", "r²SCAN DFPT Raman tensors and χ⁽²⁾ with their ground state (12 atoms, 45 k-points, 250-point k-mesh for the density and further k-points of its own for the field's response): 6.2 min on 16 vCPUs (AMD EPYC).", "Together these used 2.1 vCPU-hours."]}}